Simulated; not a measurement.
{"formula": "CoP", "space_group": "Pnma", "property": "relaxed structure and ground state", "method": {"name": "revPBE", "program": "dft", "in_general": "The crystal is relaxed with density functional theory in a plane-wave PAW code, using revPBE, a GGA functional, with spin. DFT starts from a learned potential's guess (PET-MAD or PET-OMat) where that lies near the starting structure, and from the starting structure too where the guess goes far. A few collinear magnetic orders are tried wherever a moment survives, and the relaxation keeps the starting symmetry unless such an order lowers it. All this is at 0 K, for perfectly ordered crystals, without zero-point energy, spin–orbit coupling, a Hubbard U or long-range dispersion forces."}, "values": {"volume_Å3_per_atom": 11.63, "density_g_per_cm3": 6.42, "formation_energy_eV_per_atom": -0.54, "band_gap_eV": 0.0, "magnetic_order": "none"}, "structure": {"cell": {"a": 5.09, "b": 3.282, "c": 5.57}, "sites": [["Co", "4c", -0.0004, 0.25, 0.1968], ["P", "4c", 0.1913, 0.25, 0.5822]], "relaxed_in": "revPBE", "starting_structure": "a measured one from the Crystallography Open Database", "before_relaxation": {"space_group": "Pnma", "cell": {"a": 5.076, "b": 3.281, "c": 5.599}, "sites": [["Co", "4c", 0.005, 0.25, 0.2], ["P", "4c", 0.19, 0.25, 0.57]]}}, "measured": ["Measured at an unlisted temperature: a = 5.076 Å, b = 3.281 Å and c = 5.599 Å (Wyckoff, Crystal Structures, volume 1, 1963; COD 9008928). The relaxed volume is 0.2% smaller. In the measured cell, the relaxed fractional coordinates put every atom within 0.07 Å of its measured place."], "notes_on_the_results": {"notes": ["Relaxed CoP: space group Pnma, 8 atoms in the primitive cell, 11.63 Å³ per atom, 6.42 g/cm³", "Neighbours: Co has 6 P (1 at 2.21, 2 at 2.27 and 3 at 2.36 Å) and 4 Co (2 at 2.61 and 2 at 2.74 Å) [CoP₆ octahedron, angles 72 to 106°]. P has 6 Co (1 at 2.21, 2 at 2.27 and 3 at 2.36 Å).", "Formation energy: −0.540 eV per atom, from ferromagnetic hcp Co (space group P6_3/mmc) and black P (space group Cmce; measured enthalpies usually start from red P or else from white P, which lies higher).", "Magnetism: no moments. No lower state came from starting with parallel or opposed spins.", "Band gap (revPBE): none, so it is a metal. The density of states at the Fermi level, averaged over about 0.1 eV, is 0.56 per eV per atom."]}, "run_times": {"this_calculation": ["revPBE single point, 11 runs (8 atoms): from 5 s (384 k-points, light settings) to 15 s (350 k-points, spin-polarised, light settings) on 4 vCPUs, summing to 92 s.", "revPBE single point, 2 runs (16 atoms, spin-polarised, light settings): 6 s (180 k-points) and 10 s (192 k-points) on 16 vCPUs.", "revPBE relaxation (8 atoms, 400 k-points, 7 steps): 23 s on 4 vCPUs (Intel Xeon).", "revPBE single point with band energies (8 atoms, 480 k-points, bands at 386 k-points): 14 s on 4 vCPUs (Intel Xeon).", "Together these used 13 vCPU-minutes."]}}